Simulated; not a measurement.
{"title": "Diffusion of B through OsAl, as an interstitial", "series": ["B in intermetallic compounds, between the sites", "Light impurities in OsAl, between the sites"], "method": "Plane-wave PAW DFT in VASP 6.6.1, in a neutral periodic cell of the ideal crystal, of fixed size, with no spin–orbit coupling. The supercells have no spin, though PBEsol tested the guest's main structures for a moment. The learned potentials PET-MAD-S 1.6 and PET-OMat-S 1.0 proposed structures and shaped the optimiser's steps, and give none of the values. r²SCAN relaxed them with quicker settings: a coarse 2×2×2 k-mesh, a smearing of 0.2 eV, a cutoff of 400 eV, and softer PAW datasets, some with fewer semicore shells. Those also gave the guest's force constants, by central differences with the host held still. Its final energies are single points at 500 eV, with the recommended or harder datasets, on a 5×5×5 mesh in the coarse mesh's density (Harris's energy), extrapolated from a smearing of 0.1 eV to none. For those each structure was given any symmetry that it had within 0.1 Å, and stretched to those datasets' lattice, which was relaxed at 800 eV. r²SCAN+rVV10, PBEsol and RPBE gave single points at those structures on the coarse mesh, stretched to each one's own lattice (for r²SCAN+rVV10 only to first order, by the pressure), and take r²SCAN's correction for the mesh and its force constants. Each relaxed its own gases and elements.", "search": "Between them the potentials found 9 forms and tried 52 paths. r²SCAN's runs on those that could matter numbered 7 for single points, 1 for relaxations and 3 for searches for saddles. Each new saddle that converged was followed down to its ends. Twenty random cases were searched again, harder and from another seed but with the same potentials. They gave no path that was over 0.02 eV (1%) lower. The guest may push out a host atom that stays near, but the crystal has no other defect. In a real film, grain boundaries are often much faster than the lattice.", "definitions": "A migration barrier is the highest saddle of the lowest path found on which the guest can travel without end in those directions, over its lowest form. Directions are on the conventional cell's three axes. The diffusivity is a lone interstitial's, from harmonic transition-state theory for each hop found, summed over the crystal's network of them. It counts only the guest's own vibrations, and leaves out the host's, tunnelling, recrossing, expansion, melting and changes of phase. The theory fails where a barrier is under a few kT, and an error of 0.1 eV is 0.75 decades at 400 °C. The activation energy and D₀ are those of the tangent to ln D against 1/kT. The permeability is the interstitials' steady flux times a film's thickness, with 1 bar of each named gas on one side and no guest on the other. It assumes a dilute solution, surfaces in equilibrium with the gases, and that no compound of the guest forms, so under a reactive gas it's only a coefficient, to be scaled down to the guest's real activity. A relaxation volume is the defect's swelling of the crystal at a fixed shape: the rise in the cell's pressure times its volume, over the bulk modulus for an even scaling of the perfect crystal. A free crystal's can differ much where the crystal is anisotropic or its atoms shift under pressure, and a small one even in sign. The strain energy is roughly what the even swelling would release, and hasn't been taken off.", "known_errors": "The main method was set against measurements of B, C, N or O in compounds: 1 of its activation energies was off by 8% (0.17 eV too high). That had too few cases for a verdict. Any other quantity here is unchecked. In tests, a still finer mesh moved barriers by up to 0.04 eV (3%) in eight cases, harder datasets at 600 eV by up to 0.01 eV (1%) in six, and a self-consistent density by as much in five. The fine mesh's own correction can be 0.2 eV (about 10%), so the path that the coarse one chose may not be quite the lowest. The cell's size wasn't tested. Relaxation volumes come from the coarse mesh, and were up to 12% off for five interstitials, and probably about 20% for copper's vacancy, though one doubtful test gave 50%. A hop that seemed to lie well under the highest had only one single point, which can miss its top.", "host": {"name": "OsAl", "structure": "CsCl type", "space_group": "Pm-3m (221)", "r²SCAN lattice constants, Å": [2.998, 2.998, 2.998], "r²SCAN bulk modulus, under a uniform stretch with no relaxation, GPa": 260, "supercell": "108 sites, about 13 Å or more from their images", "formation energy, eV per atom": {"r²SCAN": -0.48, "r²SCAN+rVV10": -0.46, "PBEsol": -0.37, "RPBE": -0.39}, "r²SCAN mean Bader charges, e": {"Os": -2.2, "Al": 2.2}}, "traps": "In r²SCAN, the Al vacancy binds this guest by 2.03 eV. That vacancy isn't a plain one: when alone a host atom takes another element's site. In r²SCAN, the Os vacancy binds this guest by 0.65 eV. That vacancy isn't a plain one: with the guest a host atom takes another element's site. Such traps lower the effective diffusivity, but not the steady permeation by interstitials.", "values": {"migration barrier in all three dimensions, eV": {"static": {"r²SCAN": 1.82, "r²SCAN+rVV10": 1.83, "PBEsol": 1.76, "RPBE": 1.68}, "with zero-point energies": {"r²SCAN": 1.78, "r²SCAN+rVV10": 1.79, "PBEsol": 1.71, "RPBE": 1.64}}, "agreement": "r²SCAN, r²SCAN+rVV10, PBEsol and RPBE put the lowest static barrier from 1.68 to 1.83 eV, a spread of 8% of r²SCAN's value.", "diffusivity": {"log₁₀ D, with D in m²/s": {"100 °C": {"r²SCAN": -30.0, "r²SCAN+rVV10": -30.1, "PBEsol": -29.1, "RPBE": -28.1}, "400 °C": {"r²SCAN": -19.1, "r²SCAN+rVV10": -19.1, "PBEsol": -18.6, "RPBE": -18.0}, "800 °C": {"r²SCAN": -14.0, "r²SCAN+rVV10": -14.0, "PBEsol": -13.7, "RPBE": -13.3}}, "activation energy at 400 °C, eV": {"r²SCAN": 1.82, "r²SCAN+rVV10": 1.83, "PBEsol": 1.76, "RPBE": 1.68}, "log₁₀ D₀ at 400 °C, with D₀ in m²/s": {"r²SCAN": -5.5, "r²SCAN+rVV10": -5.5, "PBEsol": -5.5, "RPBE": -5.4}}, "log₁₀ of the permeability, in atoms m⁻¹ s⁻¹": {"under B₂H₆ and H₂": {"100 °C": {"r²SCAN": -9.1, "r²SCAN+rVV10": -8.2, "PBEsol": -7.9, "RPBE": -6.7}, "400 °C": {"r²SCAN": 7.7, "r²SCAN+rVV10": 8.2, "PBEsol": 8.3, "RPBE": 9.0}, "800 °C": {"r²SCAN": 15.6, "r²SCAN+rVV10": 15.9, "PBEsol": 15.9, "RPBE": 16.3}}}}, "the lowest form, in r²SCAN": {"form": "The guest lies 1.5 Å from the nearest site, which is one of Al.", "guest's nearest atoms' distances, Å": {"Al": [1.96, 1.96], "Os": [2.07, 2.07, 2.07, 2.07]}, "guest's Bader charge, e": -0.92, "guest's Bader volume, Å³": 8.5, "quanta of the guest's vibrations, meV": [80, 80, 114], "relaxation volume, Å³": 9.5, "strain energy of the fixed cell, eV": 0.05, "atoms around the guest (x y z from it, Å)": "Al 0.00 0.00 -1.96; Al 0.00 0.00 1.96; Os -1.46 -1.46 0.00; Os 1.46 1.46 0.00; Os -1.46 1.46 0.00; Os 1.46 -1.46 0.00; Al -2.99 0.00 1.52; Al 0.00 -2.99 1.52; Al 0.00 2.99 -1.52; Al 2.99 0.00 -1.52; Al 0.00 2.99 1.52; Al 2.99 0.00 1.52; Al -2.99 0.00 -1.52; Al 0.00 -2.99 -1.52"}, "the highest saddle for travel in all three dimensions, in r²SCAN": {"on a hop in which": "the guest moves 2.12 Å", "form": "The guest lies 1.23 Å from the nearest site, which is one of Al.", "guest's nearest atoms' distances, Å": {"Os": [1.87, 2.12, 2.42, 2.42], "Al": [1.9]}, "guest's Bader charge, e": -0.35, "guest's Bader volume, Å³": 7.8, "quanta of the guest's vibrations across the path, meV": [50, 131], "relaxation volume, Å³": 11.2, "strain energy of the fixed cell, eV": 0.07, "atoms around the guest (x y z from it, Å)": "Os 0.93 -1.33 -0.93; Al -1.22 0.78 1.22; Os 0.66 1.91 -0.66; Os 0.61 -0.94 2.14; Os -2.14 -0.94 -0.61; Al 2.25 0.48 0.79; Al -0.79 0.48 -2.25; Al -0.82 -2.59 0.82; Os 0.70 2.00 2.33; Os -2.33 2.00 -0.70; Al 2.24 0.51 -2.24"}, "path": {"about": "These hops can be repeated without end, with any steps between forms that differ by under 0.35 Å, which are taken to have no barrier and aren't listed. Energies here are r²SCAN's with the quicker settings, which can be 0.1 eV or more off, over form A, which is the lowest. A form with no energy wasn't fully relaxed in DFT, and its shape may be a learned potential's.", "forms": {"A": {"energy, eV": 0.0, "form": "The guest lies 1.5 Å from the nearest site, which is one of Al.", "guest's nearest atoms' distances, Å": {"Al": [1.96, 1.96], "Os": [2.07, 2.07, 2.07, 2.07]}}, "B": {"energy, eV": null, "form": "The guest lies 1.5 Å from the nearest site, which is one of Os.", "guest's nearest atoms' distances, Å": {"Os": [1.85, 1.85], "Al": [2.18, 2.18, 2.18, 2.18]}}}, "hops": [{"from": "A", "to": "B", "in which": "the guest moves 1.5 Å", "top, eV": 1.71}, {"from": "B", "to": "A", "in which": "the guest moves 1.5 Å", "top, eV": 1.71}]}, "run_times": ["a perfect crystal, relaxed in r²SCAN in VASP, 5 runs (1 to 12 atoms): 27 to 417 s each on 32 vCPUs (AMD EPYC, Intel Xeon).", "a perfect crystal, relaxed in PBEsol in VASP, 4 runs (1 to 12 atoms): 27 to 209 s each on 32 vCPUs (AMD EPYC, Intel Xeon).", "a perfect crystal, relaxed in RPBE in VASP, 4 runs (1 to 12 atoms): 27 to 324 s each on 32 vCPUs (AMD EPYC, Intel Xeon).", "a perfect crystal, relaxed in r²SCAN+rVV10 in VASP, 4 runs (1 to 12 atoms): 52 to 400 s each on 32 vCPUs (AMD EPYC, Intel Xeon).", "a reference gas, relaxed in r²SCAN in VASP, with its vibrations, 2 runs (2 to 8 atoms): 197 to 926 s each on 16 vCPUs (AMD EPYC).", "a reference gas, relaxed in PBEsol in VASP, with its vibrations, 2 runs (2 to 8 atoms): 195 to 347 s each on 16 vCPUs (AMD EPYC).", "a reference gas, relaxed in RPBE in VASP, with its vibrations, 2 runs (2 to 8 atoms): 90 to 338 s each on 16 vCPUs (AMD EPYC).", "a reference gas, relaxed in r²SCAN+rVV10 in VASP, with its vibrations, 2 runs (2 to 8 atoms): 550 to 2,376 s each on 16 vCPUs (AMD EPYC).", "single points in r²SCAN and r²SCAN+rVV10 in VASP, with Bader charges by critic2, and r²SCAN's levels on the fine mesh, 4 runs (108 to 109 atoms): 2,173 to 8,227 s each on 32 vCPUs (AMD EPYC, Intel Xeon).", "a PBEsol single point in VASP, on the coarse mesh, 4 runs (108 to 109 atoms): 381 to 689 s each on 16 vCPUs (AMD EPYC, Intel Xeon).", "a RPBE single point in VASP, on the coarse mesh, 4 runs (108 to 109 atoms): 488 to 718 s each on 16 vCPUs (AMD EPYC).", "a search for forms and paths with the learned potential PET-MAD-S 1.6, which only proposes structures (109 atoms): 577 s on 8 vCPUs (Intel Xeon).", "a search for forms and paths with the learned potential PET-OMat-S 1.0, which only proposes structures (109 atoms): 367 s on 8 vCPUs (AMD EPYC).", "the choice of the next runs, with any further paths from the learned potential PET-MAD-S 1.6, 6 runs: 2 to 3 s each on 4 vCPUs (AMD EPYC, Intel Xeon).", "a r²SCAN single point in VASP, to screen a proposed structure, 7 runs (109 atoms): 497 to 936 s each on 16 vCPUs (AMD EPYC, Intel Xeon).", "a r²SCAN relaxation in VASP, with the guest's force constants (109 atoms): 1,112 s on 32 vCPUs (AMD EPYC).", "a r²SCAN search for a saddle in VASP, with the guest's force constants and a descent to its ends, 3 runs (109 atoms): 3,568 to 4,810 s each on 32 vCPUs (AMD EPYC, Intel Xeon).", "PBEsol single points in VASP, with and without spin, 2 runs (109 atoms): 1,182 to 1,622 s each on 16 vCPUs (AMD EPYC, Intel Xeon)."]}